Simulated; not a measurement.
{"formula": "NbRh4Al5", "space_group": "P4/mmm", "property": "optical response and colour of a metal", "method": {"name": "r²SCAN", "program": "dft", "known_error": "In our tests on 21 metals, its reflectance near 633 nm missed the measured one by 4 percentage points in the median, but by 19 to 28 in copper, TiN and AuAl₂, and in an earlier test by 38 in VN."}, "notes": ["The spectrum is that of independent particles, without local fields or spin–orbit coupling. The free electrons' damping isn't calculated, but taken as 0.1 eV. The transitions between bands are smeared by 0.1 eV, and their lifetimes, which would smooth peaks and dips, are left out.", "A reflectance is a flat surface's at normal incidence, and the colour is that of its mirror reflection in daylight. They and ε are means over polarisations. The film is free-standing and has that mean ε, and the sunlight is AM1.5G. The sphere is far smaller than the wavelength, and a value for a range is a mean over photon energy.", "The lowest plasmon is taken as the first energy at which ε₁ rises through zero with an ε₂ under 2, or under 5 if that zero is sharp. The strongest peak of energy loss can lie far higher. Over 8 eV ε₁ often grazes zero, so the plasmon can be many eV wide, and another zero could have counted. Its energy hasn't been tested against measurement."], "structure": {"cell": {"a": 2.962, "c": 15.836}, "sites": [["Nb", "1a", 0, 0, 0], ["Rh", "2g", 0, 0, 0.2161], ["Rh", "2g", 0, 0, 0.4056], ["Al", "1d", 0.5, 0.5, 0.5], ["Al", "2h", 0.5, 0.5, 0.1226], ["Al", "2h", 0.5, 0.5, 0.3103]], "relaxed_in": "r²SCAN", "starting_structure": "a calculated one from the Alexandria database"}, "values": {"unscreened_plasma_energy_of_free_electrons_eV": 4.03, "least_unscreened_plasma_energy_over_polarisations_eV": 3.67, "polarisation_of_plasmon_and_onset": "across c", "lowest_plasmon_eV": 19.64, "interband_onset_eV": null, "reflectance_percent": {"450 nm": 44, "550 nm": 49, "633 nm": 54, "650 nm": 55}, "permittivity_at_633_nm": {"ε1": -2.4, "ε2": 18}, "interband_ε2": {"0.5 eV": 51, "0.75 eV": 31, "1 eV": 29, "1.25 eV": 28, "1.5 eV": 24, "2 eV": 17, "3 eV": 14, "5 eV": 5.7}, "plasmonic_quality_−ε1/ε2_at_633_nm": 0.13, "colour_CIELAB": {"L*": 76, "a*": 2, "b*": 5, "C*": 6}, "sunlight_absorbed_by_an_opaque_piece_percent": 44, "daylight_through_a_10_nm_film_percent": 30, "width_of_hyperbolic_range_eV": 0.0, "absorption_of_a_small_sphere_in_water_um2_per_um3": {"400 to 700 nm": 17, "700 to 1350 nm": 5.5}, "mean_interband_ε2_from_800_to_2500_nm": 31}, "ground_state": {"method": "r²SCAN", "program": "dft", "energy_above_hull_meV_per_atom": 16, "magnetic_order": "none"}, "notes_on_the_results": {"notes": ["The free electrons' plasma energy is 4.03 eV (4.2 across c and 3.7 along c). The plasmon is given for light polarised across c, where the crystal conducts best. That polarisation's ε₁ first rises through zero at 2.13 eV, but with an ε₂ of 14 that is too damped to count as a plasmon. The lowest zero that is sharp, or has little loss, is the plasmon at 19.64 eV.", "Up to 8 eV, the mean ε₂ of the transitions between bands has a local peak of 8.1 at 6.7 eV. For light polarised across c, the ε₂ of the transitions between bands is already over 1 at 0.3 eV, the lowest energy that is looked at, so no onset is given. A clear window, in which it stays under 1 just above the plasmon, is looked for only where the plasmon lies under 5 eV.", "At 633 nm, depending on the polarisation, it reflects 51% across c and 59% along c, a contrast of 8 points.", "The absorption of a small sphere of it in water has no strong, clear peak between 0.5 and 5 eV, but rises to 66 μm² per μm³ by 5 eV. The sphere's plasmon needs ε₁ near −3.5 and a small ε₂.", "From 2.13 eV to 3.07 eV, ε₁ is negative for one polarisation and positive for another, and that is the widest of several such stretches. But to count as hyperbolic it has to be larger in size than ε₂ in both, and no such range is 0.05 eV wide. Within that stretch it comes nearest at 2.63 eV, where ε is 2.2 + 13i across c and −1.9 + 12i along c."]}, "run_times": {"this_property": ["r²SCAN single point with independent-particle optics (10 atoms, 484 k-points, 242-point k-mesh for the optics, 118 bands, k·p interpolation between the k-points): 80 s on 4 vCPUs (AMD EPYC)."]}}